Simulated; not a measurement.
{"material": "Cu(111) on Mg-ended MgB₂(0001) (aluminium diboride structure)", "family": "metal films on borides", "design": {"metal": "Cu(111)", "substrate": "MgB2(0001):Mg"}, "interface": "Cu(111) on Mg-ended MgB₂(0001) (aluminium diboride structure)", "metal_structure": "fcc", "model": "A clean film on a clean face, at 0 K. It is strained to a common cell with at least six of its atoms to a layer, and never to a smaller one or a multiple of that, even where the two lattices match, so it usually meets the face at many different sites. The work of adhesion is the work to part them, or twice the metal's surface energy if that is less. The contact angle follows from it by the Young–Dupré equation.", "method": "r²SCAN+rVV10 with PAW at 450 eV, in the DFT code. The learned potential PET-MAD searched for the face's reconstruction and the film's placing, and DFT relaxed the lowest that it found, with the ceramic's lower half held and the film's outer layers rigid. There is no dipole correction. Each material's crystal and surface energy, and an insulator's band edges, were calculated once beforehand, and aren't among this design's timed runs.", "check_against_measurements": {"summary": "The work of adhesion was compared with published wetting, mostly read at second hand (Samsonov 1973, Passerone 2006 and 2007, and others). Nearly all is of liquid drops, whose works were divided by 0.78, the median ratio of the liquids' measured tensions to the calculated surface energies. On 18 pairs, changes were 1.21 J/m² off, against 1.36 for predicting none. All 18 were calculated to wet fully, though 13 were measured at over 90°, perhaps on oxidised faces. Each value is then twice the metal's surface energy, whatever the substrate. With one disputed pair, Cu on TiB₂, the method is no better than predicting no change. The height is unchecked. Those pairs are all on TiB₂, ZrB₂ and HfB₂, so the other borides are unchecked, as are films of Sb, Bi and compounds.", "properties": {"work of adhesion": {"bar": "missed, with an error in a change of 1.21 J/m² where at most 0.45 was allowed, and 55% of signs right where 80% were needed", "least_change_taken_as_resolved": "1.3 J/m²"}}}, "warnings": ["This face's ending names its highest atoms, or an ionic crystal's highest cation, which needn't make up its whole outer plane."], "work_of_adhesion_J_per_m2": 2.88, "work_to_part_J_per_m2": 2.88, "work_to_part_before_sides_relax_J_per_m2": 2.94, "work_to_part_by_PET_MAD_J_per_m2": 2.46, "given_back_as_sides_relax_J_per_m2": {"film": 0.06, "ceramic": 0.01}, "contact_angle_degrees": 56, "metal_surface_energy_J_per_m2": 1.85, "ceramic_surface_energy_mean_of_both_faces_J_per_m2": 2.31, "first_layer_above_highest_ceramic_atom_angstrom": 2.3, "first_layer_to_nearest_ceramic_atom": {"Cu–Mg": {"least_angstrom": 2.49, "mean_angstrom": 2.61, "film_atoms": 13, "film_atoms_near_the_least": 13, "near_means_within_angstrom": 0.35}, "Cu–B": {"least_angstrom": 3.89, "mean_angstrom": 4.04, "film_atoms": 13, "film_atoms_near_the_least": 11, "near_means_within_angstrom": 0.35}}, "in_the_top_angstrom_of_a_cell_of_the_bare_face": "1 Mg", "area_angstrom2": 73.3, "film_principal_strains": [0.0137, 0.0137], "angle_as_laid_between_film_shortest_in_plane_bond_and_face_shortest_repeat_degrees": 13.9, "k_mesh": [3, 3, 1], "crystals": ["MgB₂ is indexed in P6/mmm, with a = 3.067 Å, c = 3.504 Å, as DFT relaxed it. It started from the Crystallography Open Database's entry 1000026, which PET-MAD relaxed first."], "structure_relaxed_by_PET_MAD": {"cell_angstrom": [[-4.601, -7.97, 0.0], [9.202, 0.0, 0.0], [0.0, 0.0, 28.062]], "elements": ["Mg", "Mg", "Mg", "Mg", "Mg", "Mg", "Mg", "Mg", "Mg", "B", "B", "B", "B", "B", "B", "B", "B", "B", "B", "B", "B", "B", "B", "B", "B", "B", "B", "Mg", "Mg", "Mg", "Mg", "Mg", "Mg", "Mg", "Mg", "Mg", "B", "B", "B", "B", "B", "B", "B", "B", "B", "B", "B", "B", "B", "B", "B", "B", "B", "B", "Mg", "Mg", "Mg", "Mg", "Mg", "Mg", "Mg", "Mg", "Mg", "B", "B", "B", "B", "B", "B", "B", "B", "B", "B", "B", "B", "B", "B", "B", "B", "B", "B", "Cu", "Cu", "Cu", "Cu", "Cu", "Cu", "Cu", "Cu", "Cu", "Cu", "Cu", "Cu", "Cu", "Cu", "Cu", "Cu", "Cu", "Cu", "Cu", "Cu", "Cu", "Cu", "Cu", "Cu", "Cu", "Cu", "Cu", "Cu", "Cu", "Cu", "Cu", "Cu", "Cu", "Cu", "Cu", "Cu", "Cu", "Cu", "Cu", "Cu", "Cu", "Cu", "Cu", "Cu", "Cu", "Cu", "Cu", "Cu", "Cu", "Cu", "Cu", "Cu"], "positions_angstrom": [[-0.05, 0.021, 14.12], [3.088, -0.061, 14.121], [6.127, -0.01, 14.113], [-1.54, -2.65, 14.114], [1.497, -2.692, 14.116], [4.613, -2.674, 14.112], [-3.019, -5.279, 14.121], [0.037, -5.334, 14.115], [3.061, -5.277, 14.113], [6.134, -1.775, 12.433], [-0.005, -1.772, 12.444], [3.062, -1.783, 12.444], [4.606, -4.43, 12.439], [-1.525, -4.432, 12.439], [1.533, -4.432, 12.426], [3.064, -7.08, 12.441], [-3.066, -7.088, 12.48], [0.001, -7.093, 12.44], [7.663, -0.886, 12.434], [1.526, -0.89, 12.468], [4.601, -0.896, 12.433], [6.138, -3.543, 12.431], [-0.005, -3.547, 12.433], [3.066, -3.543, 12.433], [4.604, -6.194, 12.463], [-1.529, -6.208, 12.461], [1.535, -6.203, 12.433], [0.002, 0.005, 10.71], [3.062, -0.001, 10.71], [6.134, 0.001, 10.699], [-1.534, -2.655, 10.7], [1.53, -2.653, 10.703], [4.6, -2.657, 10.699], [-3.065, -5.317, 10.709], [-0.002, -5.316, 10.701], [3.07, -5.313, 10.701], [6.135, -1.771, 8.992], [0.0, -1.771, 8.992], [3.068, -1.771, 8.992], [4.601, -4.428, 8.992], [-1.534, -4.428, 8.992], [1.534, -4.428, 8.992], [3.068, -7.084, 8.992], [-3.068, -7.084, 8.992], [0.0, -7.084, 8.992], [7.669, -0.886, 8.992], [1.534, -0.886, 8.992], [4.601, -0.886, 8.992], [6.135, -3.542, 8.992], [-0.0, -3.542, 8.992], [3.067, -3.542, 8.992], [4.601, -6.199, 8.992], [-1.534, -6.199, 8.992], [1.534, -6.199, 8.992], [0.006, -0.001, 7.206], [3.073, -0.001, 7.206], [6.141, -0.001, 7.206], [-1.528, -2.658, 7.206], [1.54, -2.658, 7.206], [4.607, -2.658, 7.206], [-3.062, -5.314, 7.206], [0.006, -5.314, 7.206], [3.073, -5.314, 7.206], [6.137, -1.776, 5.5], [0.002, -1.776, 5.5], [3.069, -1.776, 5.5], [4.603, -4.432, 5.5], [-1.532, -4.432, 5.5], [1.536, -4.432, 5.5], [3.069, -7.089, 5.5], [-3.066, -7.089, 5.5], [0.002, -7.089, 5.5], [7.684, -0.882, 5.5], [1.548, -0.882, 5.5], [4.616, -0.882, 5.5], [6.15, -3.539, 5.5], [0.015, -3.539, 5.5], [3.082, -3.539, 5.5], [4.616, -6.196, 5.5], [-1.519, -6.196, 5.5], [1.548, -6.196, 5.5], [3.226, -6.427, 16.4], [2.604, -8.832, 16.346], [5.094, -8.202, 16.534], [7.482, -7.434, 16.528], [0.73, -6.855, 16.363], [1.751, -11.232, 16.332], [4.391, -10.612, 16.374], [6.897, -9.929, 16.422], [0.089, -9.278, 16.345], [5.627, -5.747, 16.508], [3.504, -12.988, 16.398], [-3.112, -12.436, 16.308], [-0.68, -11.869, 16.363], [1.83, -5.89, 18.438], [1.145, -8.336, 18.425], [3.597, -7.762, 18.477], [6.073, -7.118, 18.534], [8.577, -6.474, 18.487], [0.398, -10.786, 18.421], [2.892, -10.214, 18.424], [5.389, -9.615, 18.494], [-1.328, -8.944, 18.481], [-0.338, -13.248, 18.482], [2.157, -12.628, 18.468], [4.667, -12.036, 18.439], [-2.068, -11.417, 18.442], [0.413, -5.484, 20.506], [-0.295, -7.936, 20.506], [2.183, -7.323, 20.506], [4.66, -6.71, 20.506], [7.138, -6.097, 20.506], [-1.003, -10.388, 20.506], [1.475, -9.775, 20.506], [3.952, -9.162, 20.506], [6.43, -8.549, 20.506], [-1.711, -12.84, 20.506], [0.767, -12.227, 20.506], [3.244, -11.614, 20.506], [5.722, -11.001, 20.506], [3.244, -6.301, 22.562], [2.537, -8.753, 22.562], [5.014, -8.14, 22.562], [7.492, -7.527, 22.562], [0.767, -6.914, 22.562], [1.829, -11.205, 22.562], [4.306, -10.592, 22.562], [6.784, -9.979, 22.562], [0.059, -9.366, 22.562], [5.722, -5.688, 22.562], [3.598, -13.044, 22.562], [-3.126, -12.431, 22.562], [-0.649, -11.818, 22.562]]}, "structure_relaxed_by_DFT": {"cell_angstrom": [[-4.601, -7.97, 0.0], [9.202, 0.0, 0.0], [0.0, 0.0, 28.062]], "elements": ["Mg", "Mg", "Mg", "Mg", "Mg", "Mg", "Mg", "Mg", "Mg", "B", "B", "B", "B", "B", "B", "B", "B", "B", "B", "B", "B", "B", "B", "B", "B", "B", "B", "Mg", "Mg", "Mg", "Mg", "Mg", "Mg", "Mg", "Mg", "Mg", "B", "B", "B", "B", "B", "B", "B", "B", "B", "B", "B", "B", "B", "B", "B", "B", "B", "B", "Mg", "Mg", "Mg", "Mg", "Mg", "Mg", "Mg", "Mg", "Mg", "B", "B", "B", "B", "B", "B", "B", "B", "B", "B", "B", "B", "B", "B", "B", "B", "B", "B", "Cu", "Cu", "Cu", "Cu", "Cu", "Cu", "Cu", "Cu", "Cu", "Cu", "Cu", "Cu", "Cu", "Cu", "Cu", "Cu", "Cu", "Cu", "Cu", "Cu", "Cu", "Cu", "Cu", "Cu", "Cu", "Cu", "Cu", "Cu", "Cu", "Cu", "Cu", "Cu", "Cu", "Cu", "Cu", "Cu", "Cu", "Cu", "Cu", "Cu", "Cu", "Cu", "Cu", "Cu", "Cu", "Cu", "Cu", "Cu", "Cu", "Cu", "Cu", "Cu"], "positions_angstrom": [[-0.037, 0.018, 14.141], [3.078, -0.038, 14.142], [6.129, -0.002, 14.151], [-1.542, -2.651, 14.149], [1.507, -2.679, 14.146], [4.605, -2.663, 14.148], [-3.035, -5.286, 14.142], [0.026, -5.321, 14.146], [3.062, -5.285, 14.146], [6.135, -1.77, 12.475], [-0.004, -1.771, 12.491], [3.064, -1.775, 12.488], [4.602, -4.425, 12.488], [-1.529, -4.428, 12.487], [1.533, -4.427, 12.486], [3.065, -7.079, 12.489], [-3.067, -7.084, 12.496], [0.002, -7.086, 12.49], [7.664, -0.884, 12.491], [1.53, -0.886, 12.494], [4.602, -0.889, 12.49], [6.138, -3.539, 12.489], [-0.002, -3.541, 12.481], [3.068, -3.542, 12.482], [4.602, -6.195, 12.492], [-1.531, -6.201, 12.492], [1.533, -6.199, 12.48], [-0.001, 0.001, 10.737], [3.068, -0.001, 10.737], [6.135, 0.001, 10.734], [-1.533, -2.656, 10.733], [1.533, -2.656, 10.734], [4.601, -2.657, 10.733], [-3.066, -5.312, 10.736], [0.001, -5.314, 10.734], [3.069, -5.312, 10.734], [6.135, -1.771, 8.992], [0.0, -1.771, 8.992], [3.068, -1.771, 8.992], [4.601, -4.428, 8.992], [-1.534, -4.428, 8.992], [1.534, -4.428, 8.992], [3.068, -7.084, 8.992], [-3.068, -7.084, 8.992], [0.0, -7.084, 8.992], [7.669, -0.886, 8.992], [1.534, -0.886, 8.992], [4.601, -0.886, 8.992], [6.135, -3.542, 8.992], [0.0, -3.542, 8.992], [3.067, -3.542, 8.992], [4.601, -6.199, 8.992], [-1.534, -6.199, 8.992], [1.534, -6.199, 8.992], [0.006, -0.001, 7.206], [3.073, -0.001, 7.206], [6.141, -0.001, 7.206], [-1.528, -2.658, 7.206], [1.54, -2.658, 7.206], [4.607, -2.658, 7.206], [-3.062, -5.314, 7.206], [0.006, -5.314, 7.206], [3.073, -5.314, 7.206], [6.137, -1.776, 5.5], [0.002, -1.776, 5.5], [3.069, -1.776, 5.5], [4.603, -4.432, 5.5], [-1.532, -4.432, 5.5], [1.536, -4.432, 5.5], [3.069, -7.089, 5.5], [-3.066, -7.089, 5.5], [0.002, -7.089, 5.5], [7.684, -0.882, 5.5], [1.548, -0.882, 5.5], [4.616, -0.882, 5.5], [6.15, -3.539, 5.5], [0.015, -3.539, 5.5], [3.082, -3.539, 5.5], [4.616, -6.196, 5.5], [-1.519, -6.196, 5.5], [1.548, -6.196, 5.5], [3.226, -6.413, 16.452], [2.598, -8.821, 16.404], [5.083, -8.189, 16.564], [7.478, -7.442, 16.56], [0.727, -6.855, 16.418], [1.757, -11.226, 16.392], [4.385, -10.602, 16.424], [6.887, -9.93, 16.47], [0.086, -9.28, 16.403], [5.638, -5.738, 16.543], [3.511, -12.988, 16.449], [-3.114, -12.431, 16.379], [-0.676, -11.864, 16.416], [1.827, -5.89, 18.481], [1.141, -8.335, 18.467], [3.596, -7.759, 18.51], [6.072, -7.119, 18.555], [8.568, -6.477, 18.515], [0.399, -10.787, 18.464], [2.892, -10.209, 18.466], [5.388, -9.604, 18.52], [-1.332, -8.944, 18.512], [-0.331, -13.252, 18.511], [2.159, -12.627, 18.502], [4.666, -12.031, 18.48], [-2.066, -11.415, 18.483], [0.414, -5.487, 20.521], [-0.294, -7.94, 20.521], [2.183, -7.326, 20.521], [4.661, -6.713, 20.521], [7.138, -6.1, 20.521], [-1.002, -10.392, 20.521], [1.476, -9.779, 20.521], [3.953, -9.166, 20.521], [6.431, -8.553, 20.521], [-1.71, -12.844, 20.521], [0.768, -12.231, 20.521], [3.245, -11.618, 20.521], [5.723, -11.005, 20.521], [3.245, -6.305, 22.576], [2.537, -8.757, 22.576], [5.015, -8.144, 22.576], [7.492, -7.531, 22.576], [0.768, -6.918, 22.576], [1.829, -11.209, 22.576], [4.307, -10.596, 22.576], [6.785, -9.983, 22.576], [0.06, -9.37, 22.576], [5.723, -5.692, 22.576], [3.599, -13.048, 22.576], [-3.126, -12.435, 22.576], [-0.648, -11.822, 22.576]]}, "run_times": ["search of a film's placings with PET-MAD (133 atoms): 49 s on 16 vCPUs (AMD EPYC).", "r²SCAN+rVV10 relaxation of a slab, 5 runs (52 to 133 atoms): 42 to 307 s each on 16 vCPUs (AMD EPYC, Intel Xeon)."]}